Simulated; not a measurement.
{"formula": "Ba3Ti2VO8", "space_group": "P-3m1", "property": "electric field gradients and quadrupole couplings", "method": {"name": "r²SCAN+U (U = 1.4 eV on Ti and 1 eV on V)", "program": "dft", "known_error": "In our tests on 74 crystals, none a known magnet or with a U, 83 quadrupole couplings lay typically 10% from the measured ones, but small ones can be far off, and in four salts with nearly degenerate d orbitals Fe's Mössbauer splittings were mostly 1.6 to 3 times too large."}, "notes": ["The gradients are for atoms at rest. Vzz is the tensor's principal value of largest size. A coupling is the size of eQVzz/h, for the isotope's tabulated quadrupole moment Q (Stone, IAEA, INDC(NDS)-0833, 2021). A site's number counts its element's sites in the structure's order.", "The gradients are those of the magnetic state, whose order, uneven filling of the orbitals or slight distortion can give a site a gradient or an asymmetry that the structure's symmetry forbids. Where it makes a site's atoms differ, the largest is given. An NQR line leaves out the hyperfine field of that order, which would split it.", "The remaining notes are on the crystal's structure and ground state.", "In our tests on oxides, the gap in r²SCAN with a U missed measured ones by 0.5 eV on average, and was about as often too wide as too narrow.", "r²SCAN+U can choose the wrong magnetic order, or give one to a crystal that really has none."], "caution": "The crystal's structure or ground state is in some doubt; see the notes after the results.", "values": {"sites": {"Ba1": {"Vzz_1e21_V_per_m2": -15.6, "asymmetry": 0.0, "isotope": "137Ba", "quadrupole_coupling_size_MHz": 88.8, "highest_NQR_line_MHz": 44.4}, "Ba2": {"Vzz_1e21_V_per_m2": -5.25, "asymmetry": 0.0, "isotope": "137Ba", "quadrupole_coupling_size_MHz": 30.0, "highest_NQR_line_MHz": 15.0}, "Ti": {"Vzz_1e21_V_per_m2": -4.73, "asymmetry": 0.0, "isotope": "49Ti", "quadrupole_coupling_size_MHz": 28.2, "highest_NQR_line_MHz": 6.05}, "V": {"Vzz_1e21_V_per_m2": -1.12, "asymmetry": 0.01, "Vzz_axis": "along c", "isotope": "51V", "quadrupole_coupling_size_MHz": 1.4, "highest_NQR_line_MHz": 0.3}, "O1": {"Vzz_1e21_V_per_m2": -1.77, "asymmetry": 0.0, "isotope": "17O", "quadrupole_coupling_size_MHz": 1.1, "highest_NQR_line_MHz": 0.329}, "O2": {"Vzz_1e21_V_per_m2": 1.39, "asymmetry": 0.74, "isotope": "17O", "quadrupole_coupling_size_MHz": 0.862, "highest_NQR_line_MHz": 0.238}}}, "structure": {"cell": {"a": 5.8, "c": 7.472}, "sites": [["Ba", "1a", 0, 0, 0], ["Ba", "2d", "1/3", "2/3", 0.3502], ["Ti", "2d", "1/3", "2/3", 0.7807], ["V", "1b", 0, 0, 0.5], ["O", "2d", "1/3", "2/3", 0.0187], ["O", "6i", 0.1666, 0.8334, 0.6811]], "relaxed_in": "r²SCAN+U (U = 1.4 eV on Ti and 1 eV on V)", "starting_structure": "a calculated one from the Alexandria database"}, "ground_state": {"method": "r²SCAN+U", "program": "dft", "energy_above_hull_meV_per_atom": 26, "magnetic_order": "antiferromagnetic"}, "notes_on_the_results": {"notes": ["By Löwdin's projections, V's d orbitals hold 3.52 electrons, and dxy + dx²−y² − (dxz + dyz)/2 − dz² is +0.09, with z along the axis of Vzz. These counts move charge from anions to cations, so they compare only between sites with like neighbours, and to about 0.03 electron. A positive imbalance makes Vzz more positive, but uneven p orbitals, which aren't counted, often outweigh it.", "The remaining notes are on the crystal's structure and ground state.", "The lowest calculated mixture of competing phases rests on the fitted energy of V, with which that metal's compounds are usually off by 0.1 eV for each of its atoms, and seldom by over 0.3. Alloys and other metal-rich compounds of V are left out in r²SCAN+U, and one of them might lower the mixture."]}, "run_times": {"this_property": ["r²SCAN+U single point with electric field gradients (28 atoms, 144 k-points, spin-polarised): 29 s on 16 vCPUs (AMD EPYC).", "r²SCAN+U single point (28 atoms, 144 k-points, spin-polarised): 53 s on 16 vCPUs (AMD EPYC).", "Together these used 22 vCPU-minutes."]}}